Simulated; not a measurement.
{"molecule": "SnH(SiH3)", "what": "The cross section and rate for the ionisation of hydrido(silyl)tin by electrons, with its polarisability, in the gas", "formula": "H4SiSn", "ligands": {"SiH3": "silyl"}, "about": "Each species is calculated as one molecule in vacuum, in its lowest form found. Molecules are chosen to fill series, and some have never been made.", "series": ["The ions of MH(SiH3), in the gas", "The ions of Sn(SiH3)X, in the gas", "The ions of SnHX, in the gas", "The ions of SnHₙ(SiH3), in the gas", "The ions of SnH₂₋ₙ(SiH3)ₙ, in the gas"], "method": {"structure": "The lowest form found of the neutral, a singlet, from starts that the learned potential OrbMol-v2 proposed. It was relaxed in ωB97X-D3(BJ), in PySCF.", "cross_section": "The binary-encounter-Bethe (BEB) model of Kim and Rudd (Phys. Rev. A 50, 3954), a formula with no fitted constant, on the binding and kinetic energies of Hartree–Fock orbitals from PySCF 2.15.1. Those are in def2-TZVP. The level with the largest share (94%) of the orbital that ωB97X-D3(BJ)'s ion lacks is moved to ωB97M-V's vertical ionisation energy, as is any that lies above that, and the others keep Hartree–Fock's energies, which are often too deep. The rates depend strongly on those levels, so they're rougher than the peak. It's the total over all the ions that a collision gives, but leaves out excitation followed by autoionisation. Orbitals of like energies are listed together. Atoms beyond Ne have that basis uncontracted, and SBKJC core potentials, after Huo and Kim (Chem. Phys. Lett. 319, 576). Ionisation from those cores is left out.", "on_G₀W₀'s_levels": "The same sum, on ωB97X-D3(BJ)'s orbitals in that basis, with their binding energies from PySCF's G₀W₀ (density-fitted, by analytic continuation), and with no level moved. Each estimates a band of the photoelectron spectrum, without spin–orbit coupling, though beyond about 20 eV a real band often breaks up into satellites. Levels that DFT puts deeper than 40 eV only keep DFT's energies, and are marked so. A level's make-up is Löwdin's, in the free atoms' orbitals.", "dipole_and_polarisability": "ωB97M-V without its VV10 term, in PySCF, with all electrons in x2c-TZVPPall and diffuse functions. The polarisability is the electronic part alone, from the dipole in small static fields."}, "checks_against_measurements": ["On 13 measured peak cross sections of main-group molecules (etchants, CO2 and halides of Si, Ga, Ge and Sn), BEB on Hartree–Fock's levels is off by a mean of 1.54 Å² (20.6%), and it misses the limits that were set beforehand (20% in values, 50% in their differences, and 85% of those with the right sign). Its mean signed error is -9.8%, and its largest is 3.71 Å². Its differences between related molecules are 38% off, and 10 of the 11 that are clearly not zero have the right sign. On those 13, BEB on G₀W₀'s levels is off by 22.7%, and misses the limits too. On 7 more (alcohols, oxides of nitrogen and C2H2), which are too few to judge, the two are off by 12.5% and 20.6%, or 16.1% and 19.5% with a rough value for SiMe4.", "The rates, and the cross sections away from the peak, aren't checked.", "On 240 measured photoelectron bands up to 20 eV, of 50 small closed-shell molecules with no metal (matched in order), G₀W₀ is off by a mean of 0.24 eV (1.6%) and at most 1.0 eV, which passes the limit of 3% that was set beforehand. On 58 measured first bands of closed shells, many with heavy atoms, G₀W₀ is off by a mean of 0.15 eV (1.3%) and at most 0.5 eV, which passes the limit of 3% that was set beforehand. Radicals' aren't checked.", "On 16 measured polarisabilities (of hydrides, halides, three metallocenes and OsO4), ωB97M-V is off by a mean of 0.31 Å³ (3.6%), which passes the limit of 6% that was set beforehand, as do its trends. It had no case like this one, so this counts as unchecked."], "vertical_ionisation_energy_eV": {"ωB97M-V": 8.39, "PBE0-D3(BJ)": 8.33, "r²SCAN-D4": 8.32, "B2GP-PLYP-D3(BJ)": 8.37, "CCSD(T)": 8.46}, "Hartree–Fock_orbitals_[binding_eV,kinetic_eV,electrons]": [[8.2, 10.0, 2, "moved to the ionisation energy"], [10.3, 11.7, 2], [13.0, 14.1, 4], [16.1, 8.8, 2], [19.6, 7.7, 2]], "BEB_cross_section_Å²": {"10 eV": 0.586, "12 eV": 1.58, "15 eV": 3.28, "20 eV": 5.82, "30 eV": 8.7, "50 eV": 9.97, "70 eV": 9.63, "100 eV": 8.66, "200 eV": 6.15, "500 eV": 3.31, "1000 eV": 1.94}, "its_peak": {"eV": 51, "Å²": 9.97}, "BEB_rate_coefficient_for_Maxwellian_electrons_m³_per_s": {"kT = 2 eV": {"value": 7.7e-16, "with_the_methods'_highest_and_lowest_ionisation_energies": [7.4e-16, 8e-16]}, "kT = 3 eV": {"value": 4.7e-15, "with_the_methods'_highest_and_lowest_ionisation_energies": [4.6e-15, 4.8e-15]}, "kT = 5 eV": {"value": 2.3e-14, "with_the_methods'_highest_and_lowest_ionisation_energies": [2.3e-14, 2.4e-14]}, "kT = 10 eV": {"value": 9.4e-14, "with_the_methods'_highest_and_lowest_ionisation_energies": [9.3e-14, 9.5e-14]}}, "on_G₀W₀'s_levels": {"G₀W₀_levels_[binding_eV,kinetic_eV,electrons,make-up]": [[8.4, 10.4, 2, "51% Sn 5p, 20% Si 3p"], [10.1, 12.0, 2, "41% H 1s, 35% Sn 5p"], [12.4, 14.1, 4, "56% H 1s, 38% Si 3p"], [15.1, 8.9, 2, "50% Sn 5s, 30% H 1s"], [17.8, 7.5, 2, "46% Si 3s, 35% H 1s"]], "BEB_cross_section_Å²": {"10 eV": 0.547, "12 eV": 1.58, "15 eV": 3.49, "20 eV": 6.3, "30 eV": 9.32, "50 eV": 10.6, "70 eV": 10.2, "100 eV": 9.12, "200 eV": 6.44, "500 eV": 3.46, "1000 eV": 2.02}, "its_peak": {"eV": 50, "Å²": 10.6}, "BEB_rate_coefficient_for_Maxwellian_electrons_m³_per_s": {"kT = 2 eV": 7.9e-16, "kT = 3 eV": 4.9e-15, "kT = 5 eV": 2.5e-14, "kT = 10 eV": 1e-13}, "agreement": "Its first level, at 8.45 eV, is 1% above ωB97M-V's vertical ionisation energy. Its peak is 6% above that on Hartree–Fock's levels, and its rate at kT = 3 eV is 5% above theirs."}, "in_ωB97M-V": {"dipole_moment_D": 0.93, "mean_polarisability_Å³": 12.2}, "atoms_in_ωB97X-D3(BJ)_Å": "Sn 0.000 0.000 0.000; H -0.374 1.666 0.434; Si -2.559 -0.461 -0.061; H -3.207 0.438 -1.057; H -2.915 -1.859 -0.426; H -3.168 -0.178 1.268", "run_times": ["ωB97X-D3(BJ) relaxations of a neutral species, with its vibrations, and its single points in four functionals and with spin–orbit coupling, and its ions at that structure, its Hartree–Fock orbitals and its dipole in small fields, in PySCF (6 atoms): 217 s on 4 vCPUs (AMD EPYC).", "ωB97X-D3(BJ) single points of a neutral and its cation, with the neutral's Hartree–Fock orbitals and G0W0 levels, in PySCF (6 atoms): 28 s on 4 vCPUs (Intel Xeon)."]}